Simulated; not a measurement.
{"formula": "NaIn(TeO3)2", "space_group": "Pbca", "property": "a calculation that gave no result", "of": "a U for most anions' p and metals' d shells, and the gap", "method": {"name": "ACBN0, starting from the crystal as relaxed in r²SCAN", "program": "Octopus 16.4", "in_general": "ACBN0 gives most anions' p shells and most metals' filled or filling d shells a U, from their Hartree–Fock energy, self-consistently in PBEsol without spin–orbit coupling. Its orbitals aren't orthogonalised, which can change gaps by 1 eV. A magnet starts from its ground state's order, and its orbitals' states aren't searched. On 67 crystals, four magnetic, our tests missed measured gaps by 0.5 eV on average, and by up to 2.4. Our own scripts read the gaps from them."}, "notes": ["Its times may leave out other runs that it had begun."], "structure": {"cell": {"a": 8.314, "b": 13.644, "c": 10.667}, "sites": [["Na", "8c", 0.1072, 0.1423, 0.2675], ["In", "8c", 0.2055, 0.0136, 0.0031], ["Te", "8c", 0.0305, 0.0813, 0.7183], ["Te", "8c", 0.1529, 0.745, 0.0176], ["O", "8c", 0.001, 0.5134, 0.6269], ["O", "8c", 0.0989, 0.7329, 0.6837], ["O", "8c", 0.1047, 0.5325, 0.1338], ["O", "8c", 0.1594, 0.1683, 0.0463], ["O", "8c", 0.1839, 0.5555, 0.8304], ["O", "8c", 0.236, 0.1385, 0.4757]], "relaxed_in": "r²SCAN", "starting_structure": "a measured one from the Crystallography Open Database"}, "notes_on_the_results": {"notes": ["The calculation was stopped at our limit on time or memory, which doesn't show that ACBN0 fails here."]}, "run_times": {"this_calculation": ["Octopus, PBEsol ACBN0 self-consistent DFT+U ground state, unfinished (80 atoms, 2×2×2 k-mesh, 50×64×80 real-space grid): 9.8 h on 60 vCPUs (Intel Xeon)."]}}